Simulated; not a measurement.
{"formula": "BaTi(PO4)2", "space_group": "C2/m", "property": "Seebeck coefficient against doping and temperature", "of": {"carriers": "electrons"}, "method": {"name": "Boltzmann equation at a constant relaxation time, on HSE06's bands with spin–orbit coupling, as our own script fitted them to its levels and r²SCAN's", "program": "The DFT code and BoltzTraP2 26.3.1", "known_error": "In our only tests with gaps over 1 eV in r²SCAN, on three oxides and TiCoSb, whose gaps reach 2.2 eV, it fell short of all 14 measured coefficients, typically by a third."}, "notes": ["BoltzTraP2 interpolated the bands from 231 k-points that symmetry leaves distinct, and misses further points near the edges by about 1 meV.", "Each mass is that of one parabolic band with as many electrons and the same conductivity or Seebeck coefficient.", "While one sign of carrier conducts, the coefficient depends on how the relaxation time changes with energy, and not on its length. The second set of values has scattering in proportion to the density of states, which in doped crystals missed measurements by more, nearly always falling short, and sometimes had the wrong sign.", "Doping only moves the Fermi level in the static crystal's bands, which is crude at 10²¹ per cm³. Phonon drag and polarons are left out, and whether the crystal can be so doped or so heated isn't calculated.", "The remaining notes are on the crystal's structure and ground state.", "In a wide-gap oxide of Ti, V, Nb, Ta, Mo or W, the gap in r²SCAN is typically 0 to 15% below the measured edge of absorption, by our tests."], "caution": "Some of these results are doubtful; see the notes after them.", "values": {"net_doping_per_cm3": [1e+18, 1e+19, 1e+20, 1e+21], "seebeck_coefficient_microvolt_per_K": {"300 K": [-726, -528, -330, -133], "600 K": [-768, -570, -371, -168], "900 K": [-792, -594, -395, -194]}, "seebeck_coefficient_with_scattering_by_density_of_states_microvolt_per_K": {"300 K": [-689, -492, -302, -145], "600 K": [-764, -566, -368, -169], "900 K": [-784, -585, -386, -184]}, "seebeck_coefficient_by_axis_microvolt_per_K": {"best conducting": {"300 K": [-732, -534, -336, -137], "600 K": [-770, -571, -372, -168], "900 K": [-790, -592, -393, -191]}, "second": {"300 K": [-665, -467, -269, -69], "600 K": [-720, -521, -323, -130], "900 K": [-884, -685, -490, -315]}, "third": {"300 K": [-651, -453, -256, -60], "600 K": [-767, -569, -374, -206], "900 K": [-765, -566, -367, -168]}}, "conductivity_over_relaxation_time_1e18_per_ohm_m_s": {"300 K": [0.0096, 0.096, 0.95, 8.9], "600 K": [0.008, 0.08, 0.8, 7.4], "900 K": [0.0063, 0.063, 0.63, 5.8]}, "conductivity_over_relaxation_time_by_axis_1e18_per_ohm_m_s": {"best conducting": {"300 K": [0.026, 0.26, 2.6, 25], "600 K": [0.023, 0.23, 2.3, 21], "900 K": [0.018, 0.18, 1.8, 16]}, "second": {"300 K": [0.0014, 0.014, 0.13, 0.85], "600 K": [0.00074, 0.0073, 0.071, 0.55], "900 K": [0.0006, 0.006, 0.06, 0.59]}, "third": {"300 K": [0.001, 0.01, 0.097, 0.56], "600 K": [0.00057, 0.0057, 0.056, 0.46], "900 K": [0.00046, 0.0046, 0.045, 0.38]}}, "fermi_level_above_the_conduction_band_bottom_eV": {"300 K": [-0.15, -0.09, -0.03, 0.04], "600 K": [-0.36, -0.24, -0.12, 0.02], "900 K": [-0.58, -0.4, -0.22, -0.03]}, "conductivity_mass_in_electron_masses": {"300 K": [2.9, 2.9, 3.0, 3.2], "600 K": [3.5, 3.5, 3.5, 3.8], "900 K": [4.5, 4.5, 4.5, 4.9]}, "seebeck_mass_in_electron_masses": {"300 K": [6.1, 6.1, 6.0, 5.2], "600 K": [4.2, 4.2, 4.1, 3.6], "900 K": [3.4, 3.4, 3.3, 3.0]}, "highest_power_factor_over_relaxation_time_1e10_W_per_m_K2_s": {"300 K": 17, "600 K": 21, "900 K": 22}, "doping_at_that_power_factor_per_cm3": {"300 K": 6e+20, "600 K": 8e+20, "900 K": 1e+21}, "seebeck_coefficient_at_that_power_factor_microvolt_per_K": {"300 K": -180, "600 K": -192, "900 K": -194}, "gap_of_these_bands_eV": 4.45}, "structure": {"cell": {"a": 8.294, "b": 5.205, "c": 7.739, "beta": 94.32}, "sites": [["Ba", "2a", 0, 0, 0], ["Ti", "2c", 0, 0, 0.5], ["P", "4i", 0.3655, 0, 0.7081], ["O", "4i", 0.2233, 0, 0.5696], ["O", "4i", 0.3158, 0, 0.8922], ["O", "8j", 0.03, 0.2591, 0.3204]], "relaxed_in": "r²SCAN", "starting_structure": "a calculated one from the Materials Project"}, "ground_state": {"method": "r²SCAN", "program": "dft", "energy_above_hull_meV_per_atom": 0, "magnetic_order": "none"}, "notes_on_the_results": {"notes": ["The bands are r²SCAN's, corrected by a fit to HSE06's own levels at 53 k-points. Near the edges the fit misses a point that is left out of it by about 2 meV, on average.", "The bands have a gap of 4.45 eV, against a gap of 3.14 eV in r²SCAN with spin–orbit coupling.", "Within 0.3 eV of their bottom, the conduction bands have minima at Γ (one valley), at the zone-boundary point k = (1, 0, 0) (one valley, 0.02 eV higher), at the zone-boundary point k = (1, 0, −0.5) (one valley, 0.21 eV higher) and at Γ (one valley, 0.28 eV higher). Here k is in the reciprocal axes of the conventional cell. Valleys with a barrier of under 15 meV between them count as one.", "The values without an axis are for grains of all orientations side by side. In so low a symmetry the axes are the conductivity's principal ones, which are found anew at each doping and temperature. It can conduct under 5% as well along the second and along the third as it does at best, so the coefficient there is of little use.", "The highest power factor is sought among the dopings of 10¹⁷ to 10²¹ per cm³ that give the coefficient the carriers' own sign, and leave the Fermi level within 0.5 eV of the gap. At 900 K it is still rising at one of those limits."]}, "run_times": {"this_property": ["r²SCAN+SOC single point with band energies, 5 runs (12 atoms, 63 k-points): from 11 s (bands at 4 k-points) to 24 s (bands at 99 k-points) on 16 vCPUs (AMD EPYC), summing to 84 s.", "Gaussian-process model of a hybrid's correction to the bands, 3 runs: 1 s each on 4 vCPUs, summing to 3 s.", "HSE06+SOC single point with band energies, 2 runs (12 atoms, 30 k-points, light settings): 64 s (bands at 18 k-points) and 67 s (bands at 23 k-points) on 16 vCPUs (AMD EPYC).", "BoltzTraP2, band interpolation and Boltzmann transport (12 atoms, 9 bands, 231 irreducible k-points): 4 s on 4 vCPUs (AMD EPYC).", "BoltzTraP2, band interpolation and search for valleys (12 atoms, 9 bands, 231 irreducible k-points): 2 s on 4 vCPUs (AMD EPYC).", "Together these used 58 vCPU-minutes."]}}